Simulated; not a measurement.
{"formula": "ZrCoGe2", "space_group": "P4/nmm", "property": "plasma frequency and Fermi velocity", "method": {"name": "r²SCAN", "program": "The DFT code and BoltzTraP2 26.3.1", "known_error": "In our tests on 28 metals, its plasma frequencies missed the measured ones by 13% in the median and were mostly too high, most of all in the magnets Fe and FeSn, at 1.7 and 2.6 times the measured."}, "notes": ["BoltzTraP2 interpolated the bands from 1296 irreducible k-points. The sums over the Fermi surface are at 300 K, without spin–orbit coupling. The plasma frequency is Drude's, unscreened. All electrons are taken to have one mean free path λ, which isn't calculated. Correlations that make electrons heavier are left out.", "These are the figures of the magnetic order that is given, and can change much with that order.", "The remaining notes are on the crystal's structure and ground state.", "r²SCAN puts the magnetic metals Cr, Fe and Co too low in energy beside many of their compounds, so one that has been made can seem unstable, most of all where that element is among its competing phases.", "r²SCAN can give a metal moments that are too large, or that the real one lacks, and can choose the wrong order."], "structure": {"origin_choice": 2, "cell": {"a": 3.796, "c": 8.966}, "sites": [["Zr", "2c", 0.25, 0.25, 0.2539], ["Co", "2a", 0.75, 0.25, 0], ["Ge", "2b", 0.75, 0.25, 0.5], ["Ge", "2c", 0.25, 0.25, 0.8445]], "relaxed_in": "r²SCAN", "starting_structure": "a calculated one from the Alexandria database"}, "values": {"plasma_frequency_eV": 3.92, "rms_fermi_velocity_1e5_m_per_s": 4.7, "resistivity_times_mean_free_path_1e-16_ohm_m2": 16.1, "lowest_plasma_frequency_eV": 3.04, "highest_plasma_frequency_eV": 4.3, "resistivity_times_mean_free_path_along_best_axis_1e-16_ohm_m2": 13.7, "resistivity_times_mean_free_path_along_worst_axis_1e-16_ohm_m2": 24.7}, "ground_state": {"method": "r²SCAN", "program": "dft", "energy_above_hull_meV_per_atom": 23, "magnetic_order": "antiferromagnetic"}, "notes_on_the_results": {"notes": ["The plasma frequency is 4.30 eV in the ab plane and 3.04 along c, with a root mean square of 3.92. On their own k-mesh, these sums have 0.43 states per eV and atom at the Fermi level.", "The resistivity times λ is 13.7 × 10⁻¹⁶ Ω m² in the ab plane and 24.7 along c, with a harmonic mean of 16.1."]}, "run_times": {"this_property": ["r²SCAN single point with band energies, 12 runs (16 atoms, 324 k-points, spin-polarised): from 38 s (bands at 44 k-points) to 2.0 min (bands at 320 k-points) on 16 vCPUs (AMD EPYC), summing to 14 min.", "BoltzTraP2, band interpolation and Boltzmann transport, 5 runs (16 atoms, 18 bands): from 6 s (44 irreducible k-points) to 23 s (1,296 irreducible k-points) on 4 vCPUs (AMD EPYC), summing to 49 s.", "Together these used 3.7 vCPU-hours."]}}